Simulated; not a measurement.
{"formula": "Mg3GeTe4", "space_group": "I-42m", "property": "effective masses", "method": {"name": "r²SCAN+rVV10 without spin–orbit coupling or phonons, as the bare bands' conductivity masses, averaged over each edge's carriers at 300 K", "program": "The DFT code and BoltzTraP2 26.3.1", "known_error": "In our tests against HSE06 with spin–orbit coupling, r²SCAN's mean masses were 8% off for the electrons of 12 semiconductors and 13% off for the holes of nine, which were mostly too light."}, "notes": ["A carrier's mass is the harmonic mean over directions.", "The distance to the next band is the least at one k-point, among the states within 0.1 eV of the edge.", "Spin–orbit coupling on its heavy atoms can change the masses markedly.", "Coordinates of k are in the reciprocal axes of the conventional cell.", "The remaining notes are on the crystal's structure and ground state.", "The gap in r²SCAN+rVV10 is typically 20 to 30% too narrow, by our tests."], "values": {"electron_mass_mₑ": 0.5, "electron_masses_by_direction_mₑ": {"in the ab plane": 0.36, "along c": 1.9}, "electron_density_of_states_mass_mₑ": 0.64, "effective_density_of_conduction_states_at_300_K_per_cm3": 1.3e+19, "conduction_bottom_at": "Γ", "distance_to_the_next_conduction_band_eV": 0.33, "hole_mass_mₑ": 0.85, "hole_masses_by_direction_mₑ": {"in the ab plane": 0.61, "along c": 3.5}, "hole_density_of_states_mass_mₑ": 2.7, "effective_density_of_valence_states_at_300_K_per_cm3": 1.1e+20, "valence_top_at": "zone-boundary point k = (0.5, 0, 0.5)", "distance_to_the_next_valence_band_eV": 1.63}, "structure": {"cell": {"a": 6.502, "c": 13.019}, "sites": [["Mg", "2a", 0, 0, 0], ["Mg", "4d", 0, 0.5, 0.25], ["Ge", "2b", 0, 0, 0.5], ["Te", "8i", 0.2424, 0.2424, 0.1282]], "relaxed_in": "r²SCAN+rVV10", "starting_structure": "a calculated one from the Alexandria database"}, "ground_state": {"method": "r²SCAN+rVV10", "program": "dft", "energy_above_hull_meV_per_atom": 115, "magnetic_order": "none"}, "run_times": {"this_property": ["r²SCAN+rVV10 single point with band energies, 2 runs (8 atoms, 32 k-points): 12 s (bands at 27 k-points) and 21 s (bands at 68 k-points) on 4 vCPUs (AMD EPYC).", "r²SCAN+rVV10 single point with band energies, 4 runs (8 atoms, 32 k-points): from 14 s (bands at 149 k-points) to 25 s (bands at 320 k-points) on 16 vCPUs (AMD EPYC), summing to 73 s.", "BoltzTraP2, band interpolation and Boltzmann transport (8 atoms, 4 bands, 457 irreducible k-points): 10 s on 4 vCPUs (AMD EPYC).", "Together these used 22 vCPU-minutes."]}}